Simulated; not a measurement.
{"material": "amorphous Ti₀.₇Si₀.₃O₂ on monolayer MoS₂", "family": "amorphous insulators on monolayer channels", "design": {"channel": "MoS2", "host": "Ti", "guest": "Si", "share": 0.3, "nitrogen": 0}, "what": "band alignment of amorphous Ti₀.₇Si₀.₃O₂ and monolayer MoS₂, as the mean of 14 stacks", "method": "A stack is periodic, with one perfect trigonal prismatic sheet of 12 formula units between the two faces of a film of the insulator. The film was melted and quenched alone by the learned potential PET-MAD, with every mass set to 25 u, and four hydrogens on each face, which extra anions balance (two H₂O in an oxide). Restraints kept it within 21 Å, the anions apart, and each hydrogen on an anion near its face. That potential, with D3's dispersion, laid the sheet on the film and set the stack's height. Then r²SCAN+rVV10 relaxed its atoms for up to about eight steps at Γ, and r²SCAN at one other k-point lined up the sheet and the film's middle by the potentials at their atoms. The insulator's edges are medians over 6 cells of the glass alone, which PET-MAD quenched and r²SCAN relaxed. They are from PBE0 with 1/ε∞ of exact exchange, in one snapshot of PET-MAD's zero-point and 300 K vibrations. The sheet is cut from the 2H crystal, as r²SCAN+rVV10 relaxes that. Its edges are the free sheet's in HSE06, each moved as spin–orbit coupling moves r²SCAN's. The code is our DFT code, but for the crystal, the spin–orbit shifts and the glass's ε∞, which are VASP's. VASP is version 6.6.1, in our patched build r9 for the channel, and our patched build r10 for the permittivity. Stacks and cells of the glass are tested by their structures, with limits of our own, and those that fail are left out of the means. A stack fails if its film flew apart in the melt, if its film is polarised, if it holds a molecule of N₂, or if it partly crystallised. A cell of the glass fails for either of the last two reasons, and also counts as partly crystallised if neighbouring cations' bond-order vectors q₆ overlap by over 0.5 on average. One with a bond between two anions is also run in r²SCAN on 2×2×2 k-points, and fails unless it has a gap of at least 0.5 eV there. Any that fail several tests are counted under only one. The method's own check against measurements was made without these tests. A film counts as polarised if its ions' formal charges, such as −2 for O, add up to a dipole of over 15 e Å, or if its potential varies by over 1 eV with depth. That potential is r²SCAN's at the atoms, less the bulk glass's, averaged over each of six layers 3 Å deep, and without the part that the two surfaces share in the median of this design's films. In 5 of the 6 cells of the glass that count, the conduction edge passes over a different number of empty levels in the snapshot than at rest, so its shift with the vibrations is partly a change of level. PET-MAD gives forces in two ways, as the gradient of its energy and by a quicker direct prediction, which needn't agree with it. The glass alone was quenched with the gradient. The stacks, and the glasses in the method's own check against measurements, were quenched with the direct forces. The optical permittivity is from r²SCAN in VASP.", "check_against_measurements": {"summary": "This method failed its check, against 20 barriers for holes by photoemission on MoS₂ and WS₂ of one or more layers. A change of insulator was 1.31 eV off (root mean square), where 0.5 was allowed and predicting no change gives 1.28. The values were 1.0 eV off, and the worst, one each of TiO₂ and ZnO, 2.5 eV. Three changes of channel on silica were 0.95 eV off, against 0.57. Six conduction edges by internal photoemission were from 0.4 eV too low to 1.4 eV too high. These figures are from before hydrogen was tethered to the anions in the melt. The channel's gap, which the barrier for electrons subtracts, is unchecked, as are the density, the permittivity and the bonds.", "properties": {}}, "caveats": ["A stack has a gap if r²SCAN gives it over 0.3 eV at its one k-point. The others are averaged in, and the mean is unsound if they are the majority.", "By our own rule, a cell is partly crystallised if its cations' strongest Bragg peak is over half a perfect crystal's. Glassy ones have 0.15 to 0.4 of it, and some lie between.", "The hybrid's gaps of these glasses can miss those of real films by about 2 eV either way. Silica's is 9.9 eV against a measured 8.9 (Afanas'ev and Stesmans, 2000).", "The quick quench leaves defects in some films, such as molecules of water, or silicon with under four anions."], "caution": "Some of these results are doubtful; see the notes after them.", "against_photoemission": "This very pair wasn't compared. In the check's TiO₂ on monolayer MoS₂, the barrier for holes is within 0.1 eV of one group's measured value. In the check's TiO₂ on multilayer MoS₂, the barrier for holes is 2.49 eV above one group's measured value. Those two groups' measurements conflict by about 2.5 eV, once the calculated change with thickness is allowed for. This design may miss by another amount.", "percent_of_stacks_with_a_gap": 100.0, "channel_gap_ev": 2.088, "values": {"electron_barrier_ev": 1.084, "hole_barrier_ev": 2.799, "insulator_gap_ev": 5.971, "density_g_cm3": 2.544, "optical_permittivity": 3.26}, "standard_errors_of_sampling": {"electron_barrier_ev": 0.123, "hole_barrier_ev": 0.115, "insulator_gap_ev": 0.158, "density_g_cm3": 0.046, "optical_permittivity": 0.069}, "standard_deviation_between_stacks_ev": 0.328, "with_the_glass_edges_from": {"r2scan": {"electron_barrier_ev": 0.059, "hole_barrier_ev": 1.567}, "hse06": {"electron_barrier_ev": 0.548, "hole_barrier_ev": 2.268}, "dielectric_dependent_pbe0_at_rest": {"electron_barrier_ev": 1.128, "hole_barrier_ev": 3.038}}, "tests_of_the_structures": {"stacks": {"calculated": 16, "passed": 14, "polarised": 2}, "cells_of_the_glass": {"calculated": 6, "passed": 6}}, "estimate_for_four_sheets": {"how": "No such stack was calculated. Four free sheets' edges are placed by the potentials at their outermost sheet's atoms, in the monolayer's line-up. They are from a 6×6 k-mesh, which can widen the gap by about 0.1 eV.", "electron_barrier_ev": 1.092, "hole_barrier_ev": 3.339, "channel_gap_ev": 1.541}, "definitions": "The barrier for holes is the channel's valence edge less the insulator's, and that for electrons is the insulator's conduction edge less the channel's. By our own rule, the glass's valence edge passes over one filled level for every 20 anions, which in oxides usually puts it 0.2 to 0.7 eV under the highest, and with nitrogen can put it further. Its conduction edge passes over up to as many empty levels that are spread over fewer than ten atoms.", "notes_on_the_results": {"caveats": ["The barriers rest on the dipoles of the film's faces, which the potential and the assumed amount of hydrogen set, and the standard errors leave that out. The potential feels no long-range field, and nothing keeps a film unpolarised. So a stack's barriers are for the film's middle, between faces whose own can differ by up to 1 eV in the stacks that count. An insulator that is grown on a sheet may meet it quite differently, and its screening of the sheet's gap isn't included."]}, "run_times": ["r²SCAN and HSE06 on the channel in our DFT code, 2 runs (3 to 12 atoms): 8 to 30 s each on 16 vCPUs (AMD EPYC, Intel Xeon).", "melt and quench of the film with PET-MAD, 16 runs (132 atoms): 2,001 to 2,601 s each on 4 vCPUs (AMD EPYC).", "relaxation of the sheet on the film with PET-MAD and D3, 16 runs (168 atoms): 571 to 911 s each on 4 vCPUs (AMD EPYC).", "r²SCAN+rVV10 relaxation of the stack in our DFT code, 16 runs (168 atoms): 74 to 304 s each on 16 vCPUs (AMD EPYC, Intel Xeon).", "melt, quench and vibrations of the glass with PET-MAD, on its energy's gradient, 6 runs (108 atoms): 2,874 to 3,163 s each on 4 vCPUs (Intel Xeon).", "r²SCAN relaxation of the glass in our DFT code, 6 runs (108 atoms): 190 to 304 s each on 16 vCPUs (AMD EPYC).", "levels of the glass in our DFT code, once with HSE06 and twice with dielectric-dependent PBE0, 6 runs (108 atoms): 334 to 1,108 s each on 16 vCPUs (AMD EPYC, Intel Xeon)."]}